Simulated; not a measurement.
{"formula": "Sr3Ir2Sn2", "space_group": "Pbcm", "property": "electric field gradients and quadrupole couplings", "method": {"name": "r²SCAN", "program": "dft", "known_error": "These runs use's own PAW data, which differ from the ground state's."}, "notes": ["The gradients are for atoms at rest. Vzz is the tensor's principal value of largest size. A coupling is the size of eQVzz/h, for the isotope's tabulated quadrupole moment Q (Stone, IAEA, INDC(NDS)-0833, 2021). A site's number counts its element's sites in the structure's order.", "Spin–orbit coupling is left out, which can move the gradients at and beside Ir and Sn. In our tests it moved some heavy elements' by next to nothing, and Bi's in Bi₂Se₃ by over half."], "caution": "Some of these results are doubtful; see the notes after them.", "structure": {"cell": {"a": 6.221, "b": 8.443, "c": 14.379}, "sites": [["Sr", "4d", 0.1291, 0.2374, 0.25], ["Sr", "8e", 0.3514, 0.6048, 0.5942], ["Ir", "8e", 0.1325, 0.5304, 0.0905], ["Sn", "4c", 0.1129, 0.25, 0], ["Sn", "4d", 0.348, 0.586, 0.25]], "relaxed_in": "r²SCAN", "starting_structure": "a calculated one from the Alexandria database"}, "values": {"sites": {"Sr1": {"Vzz_1e21_V_per_m2": 6.02, "asymmetry": 0.46, "isotope": "87Sr", "quadrupole_coupling_size_MHz": 44.4, "highest_NQR_line_MHz": 7.27}, "Sr2": {"Vzz_1e21_V_per_m2": -7.84, "asymmetry": 0.91, "isotope": "87Sr", "quadrupole_coupling_size_MHz": 57.8, "highest_NQR_line_MHz": 8.96}, "Ir": {"Vzz_1e21_V_per_m2": 26.2, "asymmetry": 0.98, "isotope": "191Ir", "quadrupole_coupling_size_MHz": 517, "highest_NQR_line_MHz": 297}, "Sn1": {"Vzz_1e21_V_per_m2": -8.49, "asymmetry": 0.3}, "Sn2": {"Vzz_1e21_V_per_m2": 18.9, "asymmetry": 0.0}}}, "ground_state": {"method": "r²SCAN", "program": "dft", "energy_above_hull_meV_per_atom": 14, "magnetic_order": "none"}, "notes_on_the_results": {"notes": ["By Löwdin's projections in the DFT code, Ir's d orbitals hold 8.27 electrons, and dxy + dx²−y² − (dxz + dyz)/2 − dz² is −0.29, with z along the axis of Vzz. These counts move charge from anions to cations, so they compare only between sites with like neighbours, and to about 0.03 electron. A positive imbalance makes Vzz more positive, but uneven p orbitals, which aren't counted, often outweigh it.", "The gradient at Ir is less sure than the known error says.", "At Sr1, Sr2, Sn1 and Sn2, a coarser mesh of k-points may change the gradient by up to a quarter, or by 0.04 × 10²¹ V/m² where it is small.", "Where the asymmetry is near 1, Vzz's sign and axis say little."]}, "run_times": {"this_property": ["r²SCAN single point with electric field gradients (28 atoms, 126 k-points): 2.6 min on 4 vCPUs (Intel Xeon).", "r²SCAN single point with electric field gradients on a coarser k-mesh as a check (28 atoms, 105 k-points): 2.0 min on 4 vCPUs (Intel Xeon).", "r²SCAN single point (28 atoms, 120 k-points): 62 s on 16 vCPUs (Intel Xeon).", "Together these used 35 vCPU-minutes."]}}